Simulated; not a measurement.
{"formula": "PdSe2O5", "space_group": "C2/c", "property": "point defect", "of": {"defect": "Er on Pd's site"}, "method": {"name": "HSE06 supercell at one k-point, with the atoms held where r²SCAN+rVV10 left them after a search in PBEsol, and corrected for its size, with the 4f electrons of Er held in the core, as many as Er³⁺ has", "program": "VASP 6.6.1, with our DFT code for the band gap and the permittivities, and pydefect 0.10.1 for the correction", "known_error": "This sort of defect wasn't checked systematically, but donors' levels deeper than 0.1 eV were 0.3 eV from measured ones on average, and anion vacancies' 0.5 eV; any level at which the 4f shell of Er gains or loses an electron is missing, and so is any charge that needs one."}, "notes": ["Charges from +1 to −1 were calculated, in a supercell of 80 atoms whose images lie 10.4 Å apart. There, at one mean-value k-point, away from Γ, VASP relaxed seven defect structures with PBEsol, and then, with r²SCAN+rVV10, the best at each charge that the defect held. A relaxation stops, often at its first step in the second functional, once it is predicted to gain under 4 meV more in the first or 8 meV in the second, and that gain is counted. One that runs out of steps may have up to 50 meV left. The size correction (after Kumagai and Oba) uses a static permittivity of 5.7 to 8.3 by axis.", "Only the nearest neighbours are listed, so longer bonds may be left out.", "In such a compound of Pd, HSE06's gap may be too wide as well as too narrow, and the levels' depths err with it.", "The remaining notes are on the crystal's structure and ground state.", "In our tests on compounds of Rh, Ir, Pd, Pt or Au with oxygen or a halogen, the gap in r²SCAN+rVV10 was typically 30 to 50% narrower than HSE06's, which may itself be too wide."], "caution": "Some of these results are doubtful; see the notes after them.", "values": {"host_band_gap_eV": 2.85, "stable_charges": [1, 0], "further_charges_may_be_stable": true, "transition_levels": [{"charges": "+1/0", "above_valence_band_eV": 1.93, "below_conduction_band_eV": 0.93}]}, "structure": {"cell": {"a": 12.172, "b": 5.598, "c": 7.065, "beta": 107.59}, "sites": [["Pd", "4a", 0, 0, 0], ["Se", "8f", 0.1397, 0.4115, 0.3208], ["O", "4e", 0, 0.5509, 0.25], ["O", "8f", 0.1296, 0.2299, 0.1266], ["O", "8f", 0.1292, 0.2314, 0.5076]], "relaxed_in": "r²SCAN+rVV10", "starting_structure": "a measured one from the Crystallography Open Database"}, "ground_state": {"method": "r²SCAN+rVV10", "program": "our DFT code", "energy_above_hull_meV_per_atom": 0, "magnetic_order": "none"}, "notes_on_the_results": {"notes": ["VASP then ran HSE06 on two of the defect's structures and on the perfect cell, with the atoms held. Those are the states that were stable in r²SCAN or might become so, and the hybrid hasn't tested any other charge. The valence-band top is the perfect cell's highest level, moved by r²SCAN's step from its k-point to the true top, and the gap of 2.9 eV is HSE06's by our DFT code.", "As the Fermi level rises through the gap, the defect's charge goes from +1 to 0. (+1/0) lies 1.93 eV above the valence-band top and 0.93 eV below the conduction-band bottom. No negative state was found to be stable in the gap (but no starting structure put a second electron into the first one's distortion).", "Counting from the valence-band top, the study from r²SCAN+rVV10's energies, in the same gap, has (+1/0) at 1.89 eV. That study's energy at a charge of 0 isn't plain r²SCAN's, whose self-interaction tends to spread a carrier. The trapped electron's energy is taken from its orbital, as calculated in the same structure without that carrier.", "At a charge of +1, it has 5 O at 2.13 to 2.32 Å, where Pd had 4 O at 2.02 Å, and lies 0.7 Å off the site. At a charge of 0, with one unpaired electron and 76% of the atoms' spin on one Pd, it has 5 O at 2.17 to 2.36 Å, where Pd had 4 O at 2.02 Å, and lies 0.8 Å off the site.", "With self-interaction taken out, the study in r²SCAN traps an electron 0.96 eV from the conduction-band bottom, at a charge of 0. Methods can differ by half an eV or more on such a carrier, even on one structure.", "The 4f electrons of Er are held in the core, so any band edge, level or trapping that they would bring is left out. At a charge of −1 the extra electrons spread widely from each of the search's usual starting structures that settled in PBEsol, whose conduction band lies too low. So two distorted starting structures were relaxed again at a k-point where that band lies 0.14 eV higher. None gave a settled structure with those electrons localised in the gap. A DX centre isn't ruled out."]}, "run_times": {"this_property": ["Our DFT code, r²SCAN single point, 2 runs (16 atoms): 14 s (48 k-points) and 14 s (200 k-points) on 4 vCPUs.", "Our DFT code, r²SCAN single point with band energies (16 atoms, 48 k-points, bands at 88 k-points): 10 s on 16 vCPUs (AMD EPYC).", "Our DFT code, r²SCAN single point with band energies, 2 runs (16 atoms): 13 s (48 k-points, bands at 26 k-points) and 14 s (108 k-points, bands at 4 k-points) on 4 vCPUs.", "Our DFT code, HSE06 single point with band energies (16 atoms, 75 k-points, bands at 2 k-points): 1.8 min on 16 vCPUs (AMD EPYC).", "Our DFT code, r²SCAN DFPT Γ-point phonons, permittivity and Born charges with their ground state (16 atoms, 120 k-points, further k-points of its own for the field's response): 1.9 min on 16 vCPUs (AMD EPYC).", "pydefect, finite-size charge corrections, 13 runs: 2 to 4 s each on 4 vCPUs (AMD EPYC), summing to 39 s.", "Its runs, timed or not, include those on the perfect crystal, and the semilocal search for the defect's structures."]}}